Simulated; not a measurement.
{"formula": "Y2Pd3AuAl4", "space_group": "P-4m2", "property": "electric field gradients and quadrupole couplings", "method": {"name": "r²SCAN", "program": "our DFT code", "known_error": "These runs use's own PAW data, which differ from the ground state's."}, "notes": ["The gradients are for atoms at rest. Vzz is the tensor's principal value of largest size. A coupling is the size of eQVzz/h, for the isotope's tabulated quadrupole moment Q (Stone, IAEA, INDC(NDS)-0833, 2021). A site's number counts its element's sites in the structure's order.", "Spin–orbit coupling is left out, which can move the gradients at and beside Au. In our tests it moved some heavy elements' by next to nothing, and Bi's in Bi₂Se₃ by over half."], "caution": "Some of these results are doubtful; see the notes after them.", "values": {"sites": {"Y": {"Vzz_1e21_V_per_m2": 3.2, "asymmetry": 0.14}, "Pd1": {"Vzz_1e21_V_per_m2": null}, "Pd2": {"Vzz_1e21_V_per_m2": 2.58, "asymmetry": 0.08, "isotope": "105Pd", "quadrupole_coupling_size_MHz": 41.2, "highest_NQR_line_MHz": 12.3}, "Au": {"Vzz_1e21_V_per_m2": -2.16, "asymmetry": 0.0, "Vzz_axis": "along c", "isotope": "197Au", "quadrupole_coupling_size_MHz": 28.5, "highest_NQR_line_MHz": 14.3}, "Al1": {"Vzz_1e21_V_per_m2": -0.33, "asymmetry": 0.0, "isotope": "27Al", "quadrupole_coupling_size_MHz": 1.18, "highest_NQR_line_MHz": 0.354}, "Al2": {"Vzz_1e21_V_per_m2": -0.28, "asymmetry": 0.0, "isotope": "27Al", "quadrupole_coupling_size_MHz": 0.997, "highest_NQR_line_MHz": 0.299}, "Al3": {"Vzz_1e21_V_per_m2": -0.65, "asymmetry": 0.04, "isotope": "27Al", "quadrupole_coupling_size_MHz": 2.32, "highest_NQR_line_MHz": 0.696}}}, "structure": {"cell": {"a": 4.268, "c": 10.257}, "sites": [["Y", "2g", 0, 0.5, 0.2528], ["Pd", "1a", 0, 0, 0], ["Pd", "2g", 0, 0.5, 0.6304], ["Au", "1b", 0.5, 0.5, 0], ["Al", "1c", 0.5, 0.5, 0.5], ["Al", "1d", 0, 0, 0.5], ["Al", "2g", 0, 0.5, 0.8668]], "relaxed_in": "r²SCAN", "starting_structure": "a calculated one from the Alexandria database"}, "ground_state": {"method": "r²SCAN", "program": "our DFT code", "energy_above_hull_meV_per_atom": 61, "magnetic_order": "none"}, "notes_on_the_results": {"notes": ["In 10²¹ V/m², Vzz comes out as +0.69 (asymmetry 0.00) at Pd1. That isn't given as a value, since it changes much with the k-points.", "At Au, a coarser mesh of k-points changes the gradient by 14%.", "By Löwdin's projections in our DFT code, Au's d orbitals hold 9.57 electrons, and dxy + dx²−y² − (dxz + dyz)/2 − dz² is 0.00, with z along the axis of Vzz. These counts move charge from anions to cations, so they compare only between sites with like neighbours, and to about 0.03 electron. A positive imbalance makes Vzz more positive, but uneven p orbitals, which aren't counted, often outweigh it.", "The gradient at Pd2 is what is left of large parts that cancel. In our repeats of gradients over 0.3 × 10²¹ V/m² that passed our other checks, our DFT code's and VASP's sizes differed by over a quarter at 3 of 36 sites of Pd.", "The gradient at Au is less sure than the known error says. Those of linear gold(I) were 11 to 38% too small, and those of square-planar gold(III) up to 1.9 mm/s off, most of all where the measured one is near zero.", "At Y, Pd2, Al1, Al2 and Al3, a coarser mesh of k-points may change the gradient by up to a quarter, or by 0.04 × 10²¹ V/m² where it is small."]}, "run_times": {"this_property": ["Our DFT code, r²SCAN single point with electric field gradients (10 atoms, 2,250 k-points): 59 s on 4 vCPUs (Intel Xeon).", "Our DFT code, r²SCAN single point with electric field gradients on a coarser k-mesh as a check (10 atoms, 968 k-points): 1.8 min on 4 vCPUs (Intel Xeon).", "Our DFT code, r²SCAN single point (10 atoms, 486 k-points): 25 s on 4 vCPUs (AMD EPYC).", "Together these used 13 vCPU-minutes."]}}